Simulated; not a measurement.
{"formula": "ZnZrF6", "space_group": "R-3", "property": "effective masses", "method": {"name": "r²SCAN without spin–orbit coupling or phonons, as the bare bands' conductivity masses, averaged over each edge's carriers at 300 K", "program": "The DFT code and BoltzTraP2 26.3.1"}, "notes": ["A carrier's mass is the harmonic mean over directions.", "The distance to the next band is the least at one k-point, among the states within 0.1 eV of the edge.", "Coordinates of k are in the reciprocal axes of the conventional cell.", "The remaining notes are on the crystal's structure and ground state.", "The gap of a halide in r²SCAN is typically 25 to 35% too narrow, by our tests."], "caution": "Some of these results are doubtful; see the notes after them.", "structure": {"cell": {"a": 5.379, "c": 14.042}, "sites": [["Zn", "3a", 0, 0, 0], ["Zr", "3b", 0, 0, 0.5], ["F", "18f", 0.0004, 0.4009, 0.7503]], "relaxed_in": "r²SCAN", "starting_structure": "a calculated one from the Open Quantum Materials Database"}, "values": {"electron_mass_mₑ": 5.0, "electron_masses_by_direction_mₑ": {"in the ab plane": 4.8, "along c": 5.6}, "electron_density_of_states_mass_mₑ": 8.0, "effective_density_of_conduction_states_at_300_K_per_cm3": 5.7e+20, "conduction_bottom_at": "zone-boundary point k = (0, 0.5, 1)", "distance_to_the_next_conduction_band_eV": 0.09, "hole_mass_mₑ": 2.6, "hole_masses_by_direction_mₑ": {"in the ab plane": 2.6, "along c": 2.7}, "hole_density_of_states_mass_mₑ": 12, "effective_density_of_valence_states_at_300_K_per_cm3": 1.1e+21, "valence_top_at": "zone-boundary point k = (0.5, 0, 0.5)", "distance_to_the_next_valence_band_eV": 0.0}, "ground_state": {"method": "r²SCAN", "program": "dft", "energy_above_hull_meV_per_atom": 15, "magnetic_order": "none"}, "notes_on_the_results": {"on_the_method": {"known_error": "We have no test on bands as narrow as its electrons', whose masses depend strongly on the functional, and whose real carriers often hop as small polarons, while in our tests the holes' masses of nine semiconductors were 13% off HSE06's."}}, "run_times": {"this_property": ["r²SCAN single point with band energies (8 atoms, 98 k-points, bands at 78 k-points): 10 s on 4 vCPUs (AMD EPYC).", "r²SCAN single point with band energies, 4 runs (8 atoms, 98 k-points): from 6 s (bands at 265 k-points) to 10 s (bands at 320 k-points) on 16 vCPUs (AMD EPYC), summing to 31 s.", "BoltzTraP2, band interpolation and Boltzmann transport (8 atoms, 5 bands, 599 irreducible k-points): 9 s on 4 vCPUs (AMD EPYC).", "Together these used 9.5 vCPU-minutes."]}}